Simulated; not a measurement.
{"formula": "Zn2V2O7", "space_group": "C2/c", "property": "point defect", "of": {"defect": "Cl on O's site", "site": ["O", "8f", 0.2169, 0.4163, 0.1143]}, "method": {"name": "HSE06 supercell at one k-point, with the atoms held where r²SCAN left them after a search in PBEsol, and corrected for its size", "program": "VASP 6.6.1, with our DFT code for the band gap and the permittivities, and pydefect 0.10.1 for the correction", "known_error": "Twenty donors' levels were 0.13 eV from measured ones on average, but the eight deeper than 0.1 eV were 0.3 off and the worst 1.2."}, "notes": ["Only the nearest neighbours are listed, so longer bonds may be left out.", "In such a compound of V, HSE06's gap may be too wide as well as too narrow, and the levels' depths err with it.", "The remaining notes are on the crystal's structure and ground state.", "In our tests on thirteen oxides of pentavalent V, the gap in r²SCAN was from 13% narrower than the measured one to 30% wider, and more often wider."], "caution": "Some of these results are doubtful; see the notes after them.", "values": {"host_band_gap_eV": 4.04, "stable_charges": [1, 0], "transition_levels": [{"charges": "+1/0", "above_valence_band_eV": 2.05, "below_conduction_band_eV": 1.98}]}, "structure": {"cell": {"a": 7.47, "b": 8.262, "c": 10.1, "beta": 111.62}, "sites": [["Zn", "8f", 0.1773, 0.0744, 0.4791], ["V", "8f", 0.2436, 0.255, 0.7936], ["O", "4e", 0, 0.6879, 0.25], ["O", "8f", 0.1108, 0.096, 0.105], ["O", "8f", 0.2156, 0.2703, 0.3618], ["O", "8f", 0.2169, 0.4163, 0.1143]], "relaxed_in": "r²SCAN", "starting_structure": "a calculated one from the Materials Project"}, "ground_state": {"method": "r²SCAN", "program": "our DFT code", "energy_above_hull_meV_per_atom": 0, "magnetic_order": "none"}, "notes_on_the_results": {"notes": ["Charges from +1 to −1 were calculated, in a supercell of 88 atoms whose images lie 10.1 Å apart. There, at one mean-value k-point, away from Γ, VASP relaxed eleven defect structures with PBEsol, and then, with r²SCAN, the best at each charge that the defect held. A relaxation stops, often at its first step in the second functional, once it is predicted to gain under 4 meV more in the first or 8 meV in the second, and that gain is counted. One that runs out of steps may have up to 50 meV left. The size correction (after Kumagai and Oba) uses a static permittivity of 8.7 to 10.6 by axis. Of three sites it is on the one that is lowest at a charge of +1, by 0.50 and 0.63 eV in PBEsol. Its other charges were started only there, and on another site its levels may differ. Of the four sites that O has, only three were calculated.", "VASP then ran HSE06 on two of the defect's structures and on the perfect cell, with the atoms held. Those are the states that were stable in r²SCAN or might become so, and the hybrid hasn't tested any other charge. The valence-band top is the perfect cell's highest level, moved by r²SCAN's step from its k-point to the true top, and the gap of 4.0 eV is HSE06's by our DFT code.", "As the Fermi level rises through the gap, the defect's charge goes from +1 to 0. (+1/0) lies 2.05 eV above the valence-band top and 1.98 eV below the conduction-band bottom. No negative state was found to be stable in the gap.", "Counting from the valence-band top, the study from r²SCAN's energies, in the same gap, has (+1/0) at 2.35 eV.", "At a charge of +1, it has 1 V at 2.19 Å and 1 Zn at 2.38 Å, where O had 1 V at 1.66 Å and 1 Zn at 1.94 Å, and lies 0.7 Å off the site. At a charge of 0, with one unpaired electron and 85% of the atoms' spin on one V, it has 1 Zn at 2.25 Å and 1 V at 2.44 Å, where O had 1 V at 1.66 Å and 1 Zn at 1.94 Å, and lies 0.4 Å off the site, and one V atom has moved 0.7 Å away from the defect's site.", "At a charge of +1, HSE06 leaves a force of 1.0 eV/Å, net of any in the perfect cell, on an atom, so that state might gain up to some tenths of an eV by relaxing.", "At a charge of −1 the extra electrons spread widely from each of the search's usual starting structures that settled in PBEsol, whose conduction band lies too low. So four distorted starting structures were relaxed again at a k-point where that band lies 0.11 eV higher. None gave a settled structure with those electrons localised in the gap. A DX centre isn't ruled out."]}, "run_times": {"this_property": ["Our DFT code, r²SCAN single point (22 atoms, 30 k-points): 11 s on 4 vCPUs (AMD EPYC).", "Our DFT code, HSE06 single point with band energies (22 atoms, 30 k-points, bands at 2 k-points): 1.9 min on 16 vCPUs (AMD EPYC).", "Our DFT code, r²SCAN single point with band energies (22 atoms, 75 k-points, bands at 4 k-points): 13 s on 4 vCPUs (AMD EPYC).", "Our DFT code, r²SCAN DFPT Γ-point phonons, permittivity and Born charges with their ground state (22 atoms, 48 k-points, further k-points of its own for the field's response): 45 s on 16 vCPUs (AMD EPYC).", "pydefect, finite-size charge corrections, 11 runs: 2 to 4 s each on 4 vCPUs, summing to 26 s.", "Its runs, timed or not, include those on the perfect crystal, and the semilocal search for the defect's structures."]}}